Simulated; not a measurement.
{"guest": "Cu", "face": "RuAl(110)", "about": "Cu in place of Ru, from the face inwards. That bears on whether it gathers at the face of a growing film of RuAl, or is buried in it. The face was cut from the crystal with a = 2.99 Å, with Al and Ru outermost. In r²SCAN+rVV10 a thinner clean slab has a lower magnetic state, which isn't used.", "method": "Plane-wave PAW DFT in VASP 6.6.1, with its usual datasets at 450 eV. rev-vdW-DF2 made the structures, from the proposals of the learned potential PET-MAD. RPBE, BEEF-vdW and r²SCAN+rVV10 are single points on those, with all lengths scaled to each one's own lattice. The face is an ideal one, in a small cell with no other defect, and energies are electronic unless they say otherwise. The slab is Al36Ru36, 10.6 Å thick with its lowest 24 atoms held, in a cell of 0.76 nm² by 24.1 Å. Its k-mesh is 3×3 for structures and 4×4 shifted for energies, which are extrapolated from a Gaussian smearing of 0.2 eV, and have a dipole correction. The slab's runs have no spin, and each state was tested for a magnet from one start in rev-vdW-DF2. Against rev-vdW-DF2's, lengths are +1.0% in RPBE, +0.6% in BEEF-vdW, -0.4% in r²SCAN+rVV10. The guest is counted from solid Cu, and the atom that it replaces from solid Ru, which needn't be in equilibrium with this compound.", "search": "One Ru atom was replaced in each of 3 of its planes. At each site, PET-MAD relaxed 32 starts up to 1.5 Å off the site, and DFT the lowest one or two that stayed within 2.4 Å of it and left the other atoms on theirs. Any structure in which whole planes of the film had slid was set aside, even if lower, since these values are for the unfaulted film. The guest may be lower between the atoms, on top of the face, or where a neighbour has filled the site, none of which is sought here, and nor is any barrier.", "known_errors": ["Our check against measurements, mostly quoted ones, had only lone atoms in pure metals, with no halogen and only two on a lattice site. It added the interstitials' zero-point energies. For the deepest H's energy against the enthalpy of solution in the bulk, in 14 cases (H), rev-vdW-DF2 was off by a mean 0.11 eV (24% of their mean size), and by 21% in the changes between them, which met our mark. The first figure is 42% in RPBE, 52% in BEEF-vdW and 23% in r²SCAN+rVV10. For the face's state against the deepest, beside the enthalpy of segregation, in 15 cases (C, S, Si and H), rev-vdW-DF2 was off by a mean 0.29 eV (23% of their mean size), and by 56% in the changes between them, which missed our mark. The first figure is 25% in RPBE, 25% in BEEF-vdW and 30% in r²SCAN+rVV10. Those on a lattice site were off by 0.70 eV (50%) and 0.75 eV (79%), against measurements that we had marked beforehand as weak.", "In random samples, the differences between a case's states and tops moved by a mean 0.01 eV (1% of their mean size) and at most 0.10 eV, in 174 cases, with two more k-points each way in rev-vdW-DF2. Lone atoms' formation energies then moved by a mean 0.01 eV (1% of their mean size) and at most 0.14 eV, in 171 cases. The Bader charges' grid wasn't tested.", "Our DFT code, a second code with its own datasets, differed on the energies between states and tops by a mean 0.02 eV (1% of their mean size) and at most 0.14 eV, in 122 cases, and in r²SCAN+rVV10 by a mean 0.02 eV (1% of their mean size) and at most 0.15 eV, in 122 cases. It didn't repeat the formation energies.", "On lattice sites, a larger slab moved those differences in rev-vdW-DF2 by a mean 0.11 eV (13% of their mean size) and at most 0.53 eV, in 18 cases, and the formation energies by a mean 0.09 eV (5% of their mean size) and at most 0.59 eV, in 20 cases.", "Between the atoms, a larger slab moved those differences in rev-vdW-DF2 by a mean 0.08 eV (4% of their mean size) and at most 0.37 eV, in 9 cases, and the formation energies by a mean 0.05 eV (4% of their mean size) and at most 0.20 eV, in 9 cases.", "With three times the starts, on the same potential, 1 of 119 states and 1 of 15 tops were new or over 0.05 eV lower."], "sites": [{"site_under_the_outermost_atoms_Å": 0.0, "the_guest_lies": "in the site", "formation_energy_eV": {"rev-vdW-DF2": -0.42, "RPBE": -0.33, "BEEF-vdW": -0.29, "r²SCAN+rVV10": -0.37, "range": "0.13 eV, 37% of their mean size", "signs": "agree"}, "energy_over_that_at_4.2_Å_eV": {"rev-vdW-DF2": -0.75, "RPBE": -0.66, "BEEF-vdW": -0.68, "r²SCAN+rVV10": -0.68, "range": "0.09 eV, 13% of their mean size", "signs": "agree"}, "in_rev-vdW-DF2": {"move_off_the_site_Å": 0.06, "height_over_the_clean_face's_outermost_atoms_Å": -0.08, "nearest_neighbours_Å": {"Al": [2.58, 2.58, 2.62, 2.62, 2.63, 2.63], "Ru": [2.91, 2.91, 2.94, 2.94]}, "bader_charge_e": -0.66, "largest_move_of_a_film_atom_Å": 0.05, "it_and_its_neighbours_Å": "Cu 0.00 0.00 -0.08; Al -0.51 1.45 -2.15; Al 0.51 -1.45 -2.15; Al 1.50 2.14 -0.01; Al -1.50 -2.14 -0.01; Al -2.53 0.71 0.00; Al 2.53 -0.71 0.00; Ru -1.99 -0.70 -2.09; Ru 1.99 0.70 -2.09; Ru 0.99 -2.77 -0.01; Ru -0.99 2.77 -0.01"}}, {"site_under_the_outermost_atoms_Å": 2.1, "the_guest_lies": "in the site", "formation_energy_eV": {"rev-vdW-DF2": 0.14, "RPBE": 0.19, "BEEF-vdW": 0.25, "r²SCAN+rVV10": 0.21, "range": "0.11 eV, 56% of their mean size", "signs": "agree"}, "energy_over_that_at_4.2_Å_eV": {"rev-vdW-DF2": -0.19, "RPBE": -0.14, "BEEF-vdW": -0.13, "r²SCAN+rVV10": -0.09, "range": "0.10 eV, 73% of their mean size", "signs": "agree"}, "in_rev-vdW-DF2": {"move_off_the_site_Å": 0.01, "height_over_the_clean_face's_outermost_atoms_Å": -2.12, "nearest_neighbours_Å": {"Al": [2.62, 2.62, 2.63, 2.63, 2.63, 2.63, 2.66, 2.66], "Ru": [2.91, 2.91, 2.94, 2.94, 2.96, 2.96]}, "bader_charge_e": -0.63, "largest_move_of_a_film_atom_Å": 0.07, "it_and_its_neighbours_Å": "Cu 0.00 0.00 -2.12; Al -1.51 -2.14 -2.12; Al 1.51 2.14 -2.12; Al 0.51 -1.44 -4.26; Al -0.51 1.44 -4.26; Al -2.53 0.72 -2.12; Al 2.53 -0.72 -2.12; Al -0.50 1.45 0.05; Al 0.50 -1.45 0.05; Ru -1.95 -0.67 -0.07; Ru 1.95 0.67 -0.07; Ru -0.98 2.78 -2.12; Ru 0.98 -2.78 -2.12; Ru 1.98 0.70 -4.21; Ru -1.98 -0.70 -4.21"}}, {"site_under_the_outermost_atoms_Å": 4.2, "the_guest_lies": "in the site", "formation_energy_eV": {"rev-vdW-DF2": 0.33, "RPBE": 0.33, "BEEF-vdW": 0.38, "r²SCAN+rVV10": 0.3, "range": "0.08 eV, 24% of their mean size", "signs": "agree"}, "in_rev-vdW-DF2": {"move_off_the_site_Å": 0.01, "height_over_the_clean_face's_outermost_atoms_Å": -4.21, "nearest_neighbours_Å": {"Al": [2.63, 2.63, 2.63, 2.63, 2.64, 2.64, 2.64, 2.64], "Ru": [2.92, 2.92, 2.95, 2.95, 2.96, 2.96]}, "bader_charge_e": -0.71, "largest_move_of_a_film_atom_Å": 0.06, "it_and_its_neighbours_Å": "Cu 0.00 0.00 -4.21; Al -1.51 -2.15 -4.22; Al 1.51 2.15 -4.22; Al -0.51 1.44 -2.07; Al 0.51 -1.45 -2.07; Al 0.51 -1.43 -6.38; Al -0.51 1.43 -6.38; Al -2.54 0.72 -4.22; Al 2.54 -0.72 -4.22; Ru -1.95 -0.69 -2.16; Ru 1.96 0.69 -2.16; Ru 0.98 -2.78 -4.22; Ru -0.98 2.78 -4.22; Ru -1.97 -0.70 -6.31; Ru 1.97 0.70 -6.31"}}], "run_times": ["rev-vdW-DF2 single points on a crystal at several volumes in VASP, 3 runs (1 to 2 atoms): 370 to 406 s each on 16 vCPUs (AMD EPYC).", "RPBE single points on a crystal at several volumes in VASP, 3 runs (1 to 2 atoms): 24 to 45 s each on 16 vCPUs (AMD EPYC).", "BEEF-vdW single points on a crystal at several volumes in VASP, 3 runs (1 to 2 atoms): 333 to 384 s each on 16 vCPUs (AMD EPYC).", "r²SCAN+rVV10 single points on a crystal at several volumes in VASP, 3 runs (1 to 2 atoms): 81 to 132 s each on 16 vCPUs (AMD EPYC).", "a search with the learned potential PET-MAD, 4 runs (72 atoms): 35 to 54 s each on 16 vCPUs (AMD EPYC, Intel Xeon).", "rev-vdW-DF2 relaxation of a slab in VASP, with the learned potential PET-MAD choosing the steps, 5 runs (72 atoms): 670 to 1,343 s each on 16 vCPUs (AMD EPYC, Intel Xeon).", "rev-vdW-DF2 single point on a slab in VASP, with Bader's charges by critic2, 4 runs (72 atoms): 677 to 715 s each on 16 vCPUs (AMD EPYC, Intel Xeon).", "RPBE, BEEF-vdW and r²SCAN+rVV10 single points on a slab in VASP, 4 runs (72 atoms): 2,503 to 5,020 s each on 16 vCPUs (AMD EPYC, Intel Xeon).", "rev-vdW-DF2 test for spin in VASP, 4 runs (72 atoms): 1,479 to 3,481 s each on 16 vCPUs (AMD EPYC, Intel Xeon)."]}